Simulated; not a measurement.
{"formula": "AgMg2AlSe4", "space_group": "I-42m", "property": "core-level shift in X-ray photoemission", "of": {"line": "Se 3d", "reference": "2H-NbSe₂, in space group 194"}, "method": {"name": "r²SCAN without spin–orbit coupling, with a core electron taken out of one atom in a supercell of 64 atoms, and the valence electrons relaxed (ΔSCF). Our own script subtracts the reference crystal's result", "program": "VASP 6.6.1, with our DFT code and pydefect 0.10.1 for a charged supercell's images", "known_error": "In our tests on 31 lines of mostly covalent crystals with a gap and no oxygen or halogen, it missed the measured shifts by 0.3 eV on average, usually too high, and by about 0.9 in diamond, AlN and ZnS, while in ionic oxides most shifts were about 1 eV too high."}, "notes": ["The hole leaves the supercell charged. The screening part includes a correction of +0.35 eV for its periodic images, with the electrons' permittivity of 4.9 to 5.1 that our DFT code gives in r²SCAN.", "Counted from the valence band's top, as the known error's measurements of such crystals are too, a shift tells as much of that top as of the atom's charge. Counted from the Fermi level, as most spectra are, the line would lie higher by up to that top's real distance from the conduction band. The top is r²SCAN's, whose error differs between kinds of state, so a small shift between two crystals with unlike tops may be the functional's.", "A positive shift is a higher binding energy than the reference's. The initial-state part is from the level's depth in the ground state, and the screening part is positive where the hole is screened less well than in the reference. Satellites, vibrations and surfaces are left out.", "The level's depth is from the crystal's own cell, and the screening part from two runs of the supercell with the same settings, with the hole and without. There the hole's atom is a species of its own, and the others may have softer PAW files.", "The reference was calculated at its measured structure.", "The remaining notes are on the crystal's structure and ground state.", "r²SCAN+rVV10 puts Cu's and Ag's filled d levels too high, so such a compound's gap is typically 0.6 to 1.1 eV too narrow, and can close."], "structure": {"cell": {"a": 5.972, "c": 11.287}, "sites": [["Ag", "2a", 0, 0, 0], ["Mg", "4d", 0, 0.5, 0.25], ["Al", "2b", 0, 0, 0.5], ["Se", "8i", 0.2305, 0.2305, 0.3775]], "relaxed_in": "r²SCAN+rVV10", "starting_structure": "a calculated one from the Alexandria database"}, "values": {"binding_energy_from_the_valence_band_top_eV": 53.28, "binding_energy_shift_eV": 0.18, "initial_state_part_eV": -0.92, "screening_part_eV": 1.1, "counted_from": "the valence band's top", "reference_counted_from": "the Fermi level"}, "ground_state": {"method": "r²SCAN+rVV10", "program": "our DFT code", "energy_above_hull_meV_per_atom": 10, "magnetic_order": "none"}, "run_times": {"this_property": ["Our DFT code, r²SCAN DFPT permittivity and Born charges with their ground state (8 atoms, 5×5×5 k-mesh, further k-points of its own for the field's response): 19 s on 16 vCPUs (AMD EPYC).", "pydefect, image-charge correction: 2 s on 4 vCPUs (AMD EPYC).", "Its runs, timed or not, include those on its reference."]}}